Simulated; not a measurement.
{"formula": "VCoGe", "space_group": "Pnma", "property": "surface energy and work function", "of": {"face": "(1 0 0)", "termination": "V, with Co at 0.75 Å beneath it as cut"}, "method": {"name": "r²SCAN on a slab", "program": "dft"}, "notes": ["The cut breaks 23.0 V–Co (2.77 to 2.82 Å), 15.3 V–Ge (2.58 to 2.59 Å), 15.3 V–V (3.11 to 3.22 Å), 7.7 Co–Co (2.68 Å) and 7.7 Co–Ge (2.35 Å) bonds per nm², for the two new faces together.", "The slab is bare and stoichiometric. A learned potential (PET-OMat) chose its cut and starting positions, from which r²SCAN relaxed it.", "The remaining notes are on the crystal's structure and ground state.", "r²SCAN puts the magnetic metals Cr, Fe and Co too low in energy beside many of their compounds, so one that has been made can seem unstable, most of all where that element is among its competing phases.", "r²SCAN can give a metal moments that are too large, or that the real one lacks, and can choose the wrong order.", "r²SCAN's large moments on V made several metals' volumes over 5% too large in our tests."], "caution": "Some of these results are doubtful; see the notes after them.", "structure": {"cell": {"a": 5.965, "b": 3.775, "c": 6.912}, "sites": [["V", "4c", 0.0232, 0.25, 0.1863], ["Co", "4c", 0.1481, 0.25, 0.5507], ["Ge", "4c", 0.264, 0.25, 0.8761]], "relaxed_in": "r²SCAN", "starting_structure": "a calculated one from the Materials Project", "slab": {"atoms": 48, "thickness_A": 11.9, "surface_cell": {"a": 6.91, "b": 7.55, "gamma": 90.0}}}, "values": {"surface_energy_J_per_m2": null, "work_function_eV": null}, "ground_state": {"method": "r²SCAN", "program": "dft", "energy_above_hull_meV_per_atom": 97, "magnetic_order": "antiferromagnetic"}, "notes_on_the_results": {"notes": ["The slab, or the cell that it's set against, may not have kept the crystal's state of spins and orbitals. So its figures are unreliable, and none is given as a value.", "The remaining notes are on the crystal's structure and ground state.", "The crystal lies 97 meV per atom above another structure of this formula, one from Alexandria in space group F-43m.", "In its magnetic order, a distortion strains the crystal by up to 0.5% and shifts atoms by up to 0.02 Å, which is averaged out in the structure that is given."], "on_the_method": {"known_error": "None applies, since it gives no value."}}, "run_times": {"this_property": ["The learned potential PET-OMat, first guess at the structure, which DFT may not use (24 atoms): 13 s on 4 vCPUs (AMD EPYC).", "The learned potential PET-OMat, screening and relaxations of candidate slabs, 3 runs (at most 96 atoms): from 2.7 min (1 face) to 4.4 min (11 faces) on 16 vCPUs (AMD EPYC), summing to 11 min.", "r²SCAN relaxation in a fixed cell, 3 runs (spin-polarised, cell with vacuum): from 5.3 min (48 atoms, 30 k-points, 8 steps) to 29 min (96 atoms, 20 k-points, 11 steps) on 16 vCPUs (AMD EPYC), summing to 51 min.", "r²SCAN single point, 6 runs (spin-polarised): from 99 s (24 atoms, 704 k-points) to 18 min (96 atoms, 40 k-points, cell with vacuum) on 16 vCPUs (AMD EPYC), summing to 34 min.", "Together these used 26 vCPU-hours.", "These runs were for 3 cuts of its faces together."]}}